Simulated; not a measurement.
{"formula": "LaY4P5", "space_group": "Immm", "property": "electric field gradients and quadrupole couplings", "method": {"name": "r²SCAN", "program": "dft", "known_error": "In our tests on 74 crystals, 83 quadrupole couplings of various elements lay typically 10% from the measured ones, and within 25% four times in five, though small ones can be far off."}, "notes": ["The gradients are for atoms at rest. Vzz is the tensor's principal value of largest size. A coupling is the size of eQVzz/h, for the isotope's tabulated quadrupole moment Q (Stone, IAEA, INDC(NDS)-0833, 2021). A site's number counts its element's sites in the structure's order."], "structure": {"cell": {"a": 4.07, "b": 5.774, "c": 20.389}, "sites": [["La", "2a", 0, 0, 0], ["Y", "4i", 0, 0, 0.2024], ["Y", "4i", 0, 0, 0.3982], ["P", "2d", 0.5, 0, 0.5], ["P", "4j", 0.5, 0, 0.1055], ["P", "4j", 0.5, 0, 0.3004]], "relaxed_in": "r²SCAN", "starting_structure": "a calculated one from the Alexandria database"}, "values": {"sites": {"La": {"Vzz_1e21_V_per_m2": -4.58, "asymmetry": 0.23, "Vzz_axis": "along b (towards a neighbouring P)", "isotope": "139La", "quadrupole_coupling_size_MHz": 22.8, "highest_NQR_line_MHz": 4.86}, "Y1": {"Vzz_1e21_V_per_m2": 1.86, "asymmetry": 0.02}, "Y2": {"Vzz_1e21_V_per_m2": 0.1, "asymmetry": 0.34}, "P1": {"Vzz_1e21_V_per_m2": -2.21, "asymmetry": 0.11}, "P2": {"Vzz_1e21_V_per_m2": 0.99, "asymmetry": 0.17}, "P3": {"Vzz_1e21_V_per_m2": 0.47, "asymmetry": 0.17}}}, "ground_state": {"method": "r²SCAN", "program": "dft", "energy_above_hull_meV_per_atom": 21, "magnetic_order": "none"}, "notes_on_the_results": {"notes": ["At Y1, Y2, P1, P2 and P3, a coarser mesh of k-points may change the gradient by up to a quarter, or by 0.04 × 10²¹ V/m² where it is small."]}, "run_times": {"this_property": ["r²SCAN single point with electric field gradients, 2 runs (10 atoms): 11 s (972 k-points) and 16 s (1,620 k-points) on 16 vCPUs (AMD EPYC)."]}}